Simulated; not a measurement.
{"formula": "MnHfSb2O8", "space_group": "Cmmm", "property": "band gap", "method": {"name": "HSE06, without phonons or spin–orbit coupling, but for the values that name the coupling", "program": "dft", "known_error": "In our tests on eight chalcogenides of divalent manganese, HSE06 missed the measured gap by 0.3 eV on average, and was about 1 eV too narrow in the one oxide."}, "notes": ["Whether the gap is direct is judged in the zone of the magnetic cell, which is twice as large as the crystal's primitive cell and folds its bands.", "That is with the moments along c, and is only an estimate, since a magnet's band edges may be other states in the two methods.", "The remaining notes are on the crystal's structure and ground state.", "r²SCAN+U can choose the wrong magnetic order, or give one to a crystal that really has none."], "values": {"band_gap_eV": 1.75, "gap_type": "indirect", "least_direct_gap_eV": 1.88, "band_gap_with_spin_orbit_eV": 1.76, "sizes_of_the_largest_moments_within_atomic_spheres_μB": {"Mn": 4.24}}, "structure": {"cell": {"a": 6.668, "b": 6.902, "c": 6.286}, "sites": [["Mn", "2a", 0, 0, 0], ["Hf", "2d", 0, 0, 0.5], ["Sb", "4l", 0, 0.5, 0.2463], ["O", "4i", 0, 0.3145, 0], ["O", "4j", 0, 0.3108, 0.5], ["O", "8o", 0.2084, 0, 0.261]], "relaxed_in": "r²SCAN+U (U = 1.7 eV on Mn)", "starting_structure": "a calculated one from the Alexandria database"}, "ground_state": {"method": "r²SCAN+U", "program": "dft", "energy_above_hull_meV_per_atom": 29, "band_gap_eV": 0.88, "band_gap_with_spin_orbit_eV": 0.89, "magnetic_order": "antiferromagnetic"}, "notes_on_the_results": {"notes": ["The gap with spin–orbit coupling is HSE06's, plus the 0.01 eV that the coupling adds to the gap in r²SCAN+U on this structure."]}, "run_times": {"this_property": ["HSE06 single point with band energies (24 atoms, 30 k-points, bands at 6 k-points, spin-polarised): 77 s on 16 vCPUs (AMD EPYC)."]}}